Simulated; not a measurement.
{"fragment": "Al(CH3)3", "formula": "AlC3H9", "covered_by": "CH3*, 6 in the cell, or 6.6 a nm²", "face": "CoAl(110)", "about": "Part of a network of reactions for the thermal atomic layer deposition of CoAl on itself. The slab was cut from the crystal at rev-vdW-DF2's lattice (a = 2.839 Å), and is 6.2 Å thick, with its lowest 50% of atoms held and Al and Co outermost. It's the face that NiAl and RhAl have lowest in rev-vdW-DF2, and its surface energy is 5% above that of CoAl's own lowest, (210), at the middle of the film's range of chemical potentials. In rev-vdW-DF2's tests of this slab with Cl, CO and an adatom, a finer k-mesh than the energies' moved an energy of adsorption by up to 0.02 eV (0.8%), a wider cell (where the site was the same) by 0.006 eV (0.3%), and more held layers by 0.04 eV (1.9%), where the percentages are of those energies' mean size. The clean slab has no moment in rev-vdW-DF2, but r²SCAN+rVV10 has a magnetic state that is 41 meV an atom lower, which isn't used.", "method": "Plane-wave PAW DFT in our DFT code. rev-vdW-DF2 made the structures and vibrations, from starts that learned potentials proposed, and r²SCAN+rVV10, optB88-vdW and RPBE are single points on those structures. optB88-vdW is close kin to rev-vdW-DF2, so their agreement shows little. RPBE has no dispersion, so it binds large fragments too weakly, to the slab and to each other. A star marks what is adsorbed. Energies are electronic, with no zero-point energy unless they say so. PET-MAD ran with D3 dispersion. The slab is Al32Co32, with its lowest 32 atoms held, in a cell of 0.91 nm² by 25 Å, with a dipole correction. Its k-mesh is 2×2 shifted for structures and 3×3 shifted for energies, which are extrapolated from a Gaussian smearing of 0.2 eV. Each energy had a search for lower electronic states. rev-vdW-DF2's also tested for a magnet, and the other methods have spin only where it found one. In a bond or a structure the slab's atoms are marked (s) and the layer's (l), and z is from the slab's highest atom under the layer alone. Atoms count as bonded within 1.22 times the sum of their covalent radii plus 0.1 Å, and hollows of different stacking aren't told apart. Wavenumbers are with the slab held still, so by the reduced mass the stretch of a bond to one of its atoms is too low, by up to about half where that atom is much the lighter. The layer is held still too, so the stretch of a heavy atom's bond to one of its light atoms can be several times too low. The layer's copies are spectators, and whatever the equation names is added to them. Every structure has that same count, which stay whole on the slab but are arranged anew, and its energy is taken against the layer alone, as its own search arranged it, which needn't be the lowest way. What is added can squeeze the spectators into the rest of a small cell, which can cost more than on a wide face at this coverage. Only a metal atom that is added, bare or in a complex, may bond to spectators, and not if one of its ligands is their like. Any other bond to one counts as another species, and so as another step. Whether such a layer would form, or last at a process's temperature, isn't tested here.", "the_layer_alone_in_rev-vdW-DF2": {"copies_by_their_bonds": {"C to 1 Al and 1 Co": 2, "C to 1 Co": 2, "C to 1 Al and 2 Co": 2}}, "known_errors": ["Against 9 binding energies of H, O and small molecules on Ru, Rh and Ir, derived from measurements, the mean absolute error was 0.33 eV (29% of the mean size) in rev-vdW-DF2, 0.49 (43%) in r²SCAN+rVV10, 0.33 (29%) in optB88-vdW and 0.29 (25%) in RPBE. In rev-vdW-DF2, all of them were too strong. RPBE's error is mostly that of NH₃ and two alkanes, which it binds too weakly or not at all. In rev-vdW-DF2, 7 differences between them of over 0.2 eV (0.61 on average) were 25% off, and 100% had the right sign. So rev-vdW-DF2 missed our pass mark (0.2 eV and 25%, with differences under 50% off and 85% right in sign). Trends between faces are barely tested. No measured case had a halogen, a precursor or a large ligand, or was on Mo or a compound.", "In all 26 whole reactions that were checked against tabulated enthalpies (of metal halides, carbonyls and RuO₄), all four methods put the way from the gaseous precursor to the film too far uphill, by a mean 1.6 to 1.9 eV a molecule (47% to 57% of the mean size). Their spread doesn't show this error, and how it's shared among the steps is unknown.", "That check is of clean faces. Among spectators only two values were checked, water's binding among O on Ru and CO's barrier to burning among O on Rh (with 0.44 of a layer, against the measured 0.5), and the mean absolute error was 0.18 eV (20% of the mean size) in rev-vdW-DF2, 0.33 (37%) in r²SCAN+rVV10, 0.18 (21%) in optB88-vdW and 0.27 (30%) in RPBE. These are too few for a pass.", "A lower arrangement may exist. A fragment that is no step's reactant has seldom had such a start.", "Of 161 random states and tops on covered faces, a search twice as long from another seed found one lower by over 0.1 eV for 29 (18%), by 1.12 eV at most, and only a higher one for 25. It found one for 1 of the 2 that had none.", "In 14 random cases with no spin in the narrower cells, VASP's r²SCAN+rVV10 gave the saddles' heights over their two ends within 0.008 eV of this program's on average (1.0% of their mean size), and 0.04 eV at worst."], "search": "The learned potential PET-MAD relaxed 56 starts, and then 32 changes to the lowest. The starts brought the free molecule down onto the layer or into a hole in it, or took its poses from the clean face, so a lower form may lie behind a barrier. Some were set aside, as it bonded to a spectator (12 starts); a spectator rose out of contact with the slab (1 start). Another learned potential relaxed the lowest again. DFT relaxed 5 of the proposed structures.", "reaction": "Al(CH3)3(g) → Al(CH3)3*", "its_energy_eV": {"covered": {"rev-vdW-DF2": -0.53, "r²SCAN+rVV10": -0.56, "optB88-vdW": -0.68, "RPBE": 0.15, "range": "0.83 eV, 173% of their mean size (0.15 eV without RPBE)", "signs": "differ, but only by RPBE's"}, "clean": {"rev-vdW-DF2": -1.33, "r²SCAN+rVV10": -1.7, "optB88-vdW": -1.21, "RPBE": -0.18}}, "rise_from_the_clean_face_eV": {"rev-vdW-DF2": 0.79, "r²SCAN+rVV10": 1.14, "optB88-vdW": 0.53, "RPBE": 0.33, "range": "0.81 eV, 116% of their mean size (0.61 eV without RPBE)", "signs": "agree"}, "in_rev-vdW-DF2": {"bonded": "it lies clear of the slab", "bonded_on_the_clean_face": "Al to 1 Al and 2 Co; C to 1 Co (×2)", "bonds_to_the_slab_Å": "none, and the nearest contact is 4.23 Å", "own_bonds_Å": {"Al1–C2": 1.97, "Al1–C6": 1.98, "Al1–C10": 1.98}, "bader_charge_e": -0.01, "bader_charges_e": {"Al1": 2.26, "C2": -0.71, "C6": -0.7, "C10": -0.7}, "work_function_eV": {"the_layer_alone": 4.19, "with_it": 4.67}, "wavenumbers_cm-1": "27 39 40 76 99 103 107 118 138 168 171 179 503 555 558 561 619 629 683 720 725 1176 1178 1183 1395 1396 1398 1405 1408 1409 2910 2912 2916 2971 2974 2980 2986 2989 2989", "to_the_nearest_spectators_Å": ["H7–H(l) 2.36", "H8–H(l) 2.52", "H8–H(l) 2.62"], "structure_Å": "Al1 0.00 0.00 4.57; C2 -1.25 1.48 4.94; H3 -2.28 1.27 4.60; H4 -1.32 1.67 6.03; H5 -0.93 2.43 4.48; C6 1.95 0.29 4.64; H7 2.26 1.31 4.36; H8 2.50 -0.41 3.98; H9 2.34 0.11 5.66; C10 -0.64 -1.87 4.71; H11 -1.69 -1.99 4.38; H12 -0.02 -2.58 4.13; H13 -0.60 -2.21 5.76; H(l) 1.66 2.55 2.44; H(l) 4.17 0.55 2.36; H(l) 2.57 -1.90 1.82"}, "notes": ["Al(CH3)3* is bound differently on the clean face (Al to 1 Al and 2 Co; C to 1 Co (×2)), so the two faces' values are of unlike states."], "doubts": ["Some of these results are doubtful; see the notes after them."], "notes_on_the_results": {"doubts": ["In rev-vdW-DF2 1 of 4 starts of Al(CH3)3* on the clean face didn't stay as they were. The lowest of those became Al(CH3)2* + CH3*, 0.58 eV below the given state, which may be short-lived.", "On PET-MAD 50 of 112 starts of Al(CH3)3* on the clean face broke up, so it may split as it lands. Its state is only the lowest that stayed whole."]}, "run_times": ["a search for a fragment's layers with the learned potential PET-MAD (116 atoms): 4,839 s on 16 vCPUs (AMD EPYC).", "anneals by molecular dynamics, and relaxations with a learned potential, and not DFT (88 atoms): 26 s on one shared H100.", "relaxations with a learned potential, and not DFT, 2 runs (88 to 101 atoms): 2 to 3 s each on one shared H100.", "rev-vdW-DF2 relaxation of a slab in our DFT code, 9 runs (88 to 101 atoms): 83 to 356 s each on 16 vCPUs (AMD EPYC, Intel Xeon).", "rev-vdW-DF2 single point on a slab in our DFT code, with a search for lower electronic states, 7 runs (88 to 101 atoms): 48 to 1,873 s each on 16 vCPUs (AMD EPYC, Intel Xeon).", "a search for a fragment's poses with the learned potential PET-MAD (77 atoms): 1,484 s on 16 vCPUs (AMD EPYC).", "a search for a fragment's poses among spectators with the learned potential PET-MAD (101 atoms): 1,120 s on 16 vCPUs (Intel Xeon).", "r²SCAN+rVV10 single point on a slab in our DFT code, with a search for lower electronic states, 4 runs (88 to 101 atoms): 125 to 295 s each on 16 vCPUs (AMD EPYC, Intel Xeon).", "optB88-vdW single point on a slab in our DFT code, with a search for lower electronic states, 4 runs (88 to 101 atoms): 36 to 107 s each on 16 vCPUs (AMD EPYC, Intel Xeon).", "RPBE single point on a slab in our DFT code, with a search for lower electronic states, 4 runs (88 to 101 atoms): 23 to 29 s each on 16 vCPUs (AMD EPYC).", "rev-vdW-DF2 force constants of an adsorbate by finite differences in our DFT code, 3 runs (101 atoms): 405 to 650 s each on 16 vCPUs (Intel Xeon).", "rev-vdW-DF2 relaxation with a molecule's height held in our DFT code, with the learned potential PET-MAD choosing the steps, 2 runs (101 atoms): 82 to 473 s each on 16 vCPUs (AMD EPYC, Intel Xeon)."]}